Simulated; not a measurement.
{"formula": "CaPt6Ga4", "space_group": "P-6m2", "property": "Bader charges", "method": {"name": "r²SCAN, with Bader's analysis of the density", "program": "our DFT code", "known_error": "In our tests on over 100 crystals, our DFT code's and VASP's mean charges of an element differed by 0.01 e in the median, and by about 0.3 e at most, in perchlorates, where our DFT code's match a calculation with all the electrons."}, "notes": ["Sites are numbered by element in the order of the structure's list, and are given only where an element's atoms differ by 0.05 e or more.", "A Bader charge is not an oxidation state: in a salt it's usually smaller, and in an alloy it also counts how the atoms share the space.", "Our own script averages the atoms' charges, and gives any maximum of the density on a bond between two like atoms of a non-metal or metalloid to those atoms.", "Electrons between the atoms, as in an electride, count as an atom's unless the density has a maximum there.", "The values leave out spin–orbit coupling."], "structure": {"cell": {"a": 7.31, "c": 3.901}, "sites": [["Ca", "1a", 0, 0, 0], ["Pt", "3j", 0.5329, 0.4671, 0], ["Pt", "3k", 0.1975, 0.8025, 0.5], ["Ga", "1c", "1/3", "2/3", 0], ["Ga", "3k", 0.8033, 0.1967, 0.5]], "relaxed_in": "r²SCAN", "starting_structure": "a calculated one from the Alexandria database"}, "values": {"mean_charges_e": {"Ca": 1.47, "Pt": -0.72, "Ga": 0.72}, "charges_of_unlike_sites_e": {"Pt1": -0.67, "Pt2": -0.78, "Ga1": 0.9, "Ga2": 0.66}, "mean_basin_volumes_Å3": {"Ca": 13.1, "Pt": 20.2, "Ga": 11.6}}, "ground_state": {"method": "r²SCAN", "program": "our DFT code", "energy_above_hull_meV_per_atom": 0, "magnetic_order": "none"}, "run_times": {"this_property": ["Our DFT code, r²SCAN single point with Bader charges (11 atoms, 637 k-points): 68 s on 4 vCPUs (AMD EPYC)."]}}